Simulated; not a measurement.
{"formula": "Sr2ScOsO6", "space_group": "P2_1/c", "property": "Mössbauer parameters", "of": {"nucleus": "189Os"}, "method": {"name": "r²SCAN", "program": "dft", "known_error": "These runs use the DFT code's usual PAW data, as the ground state did."}, "notes": ["The parameters are for atoms at rest. Velocities are for the γ ray of 36.2 keV. The coupling is eQVzz, for the ground level's tabulated quadrupole moment Q of +860 mb (Stone, IAEA, INDC(NDS)-0833, 2021).", "The hyperfine field rests on the calculated magnetic order, leaves out its orbital and dipolar parts, which can be as large, and isn't given as a value. It has hardly been tested at this nucleus, and may be several times off.", "The isomer shift is against a source of ¹⁸⁹Ir, from the density at the nucleus by a straight line that is fitted to the measured shifts of 5 sites. So few sites, none of them in an alloy, make the known error itself unsure, and three of them are complex ions, which we calculated in salts of our own choice. We haven't compared this nucleus's calculated couplings with measured ones.", "Spin–orbit coupling is left out, which can move the gradients at and beside Os. In our tests it moved some heavy elements' by next to nothing, and Bi's in Bi₂Se₃ by over half.", "The gradients are those of the magnetic state, whose order, uneven filling of the orbitals or slight distortion can give a site a gradient or an asymmetry that the structure's symmetry forbids.", "The gradient at Os depends on how its open d shell is filled, which spin–orbit coupling, left out here, can change. In our tests on four salts of Fe with nearly degenerate d orbitals, the splittings were mostly 1.6 to 3 times too large.", "The remaining notes are on the crystal's structure and ground state.", "The magnetic orders were compared without spin–orbit coupling, which is strong on Os, and can change which is lowest.", "r²SCAN can choose the wrong magnetic order, or give one to a crystal that really has none."], "caution": "The crystal's structure or ground state is in some doubt; see the notes after the results.", "structure": {"cell": {"a": 5.665, "b": 5.646, "c": 9.781, "beta": 125.31}, "sites": [["Sr", "4e", 0.253, 0.0157, 0.7504], ["Sc", "2a", 0, 0, 0], ["Os", "2d", 0.5, 0, 0.5], ["O", "4e", 0.2079, 0.0055, 0.2575], ["O", "4e", 0.2611, 0.7202, 0.0258], ["O", "4e", 0.3064, 0.2343, 0.0258]], "relaxed_in": "r²SCAN", "starting_structure": "a calculated one from the Open Quantum Materials Database"}, "values": {"sites": {"Os": {"isomer_shift_mm_per_s": -0.16, "quadrupole_coupling_mm_per_s": 0.58, "Vzz_1e21_V_per_m2": 0.81, "asymmetry": 0.46, "Vzz_axis": "at 44° to its shortest bond (to O)", "contact_hyperfine_field_T": null}}}, "ground_state": {"method": "r²SCAN", "program": "dft", "energy_above_hull_meV_per_atom": 0, "magnetic_order": "antiferromagnetic"}, "notes_on_the_results": {"notes": ["At Os the calculation gives a contact hyperfine field of size 104.7 T.", "By Löwdin's projections in the DFT code, Os's d orbitals hold 5.71 electrons, and dxy + dx²−y² − (dxz + dyz)/2 − dz² is 0.00, with z along the axis of Vzz. These counts move charge from anions to cations, so they compare only between sites with like neighbours, and to about 0.03 electron. A positive imbalance makes Vzz more positive, but uneven p orbitals, which aren't counted, often outweigh it.", "The remaining notes are on the crystal's structure and ground state.", "Without a U, the gap in r²SCAN of a compound with moments on an open d shell can be several times too narrow."]}, "run_times": {"this_property": ["r²SCAN single point with electric field gradients (20 atoms, 150 k-points, spin-polarised): 2.6 min on 4 vCPUs (Intel Xeon).", "r²SCAN single point (20 atoms, 150 k-points, spin-polarised): 55 s on 16 vCPUs (Intel Xeon).", "Together these used 25 vCPU-minutes."]}}